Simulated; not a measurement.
{"what": "The least recoil energy that knocks N off a surface, as in sputtering and in the ion step of plasma atomic layer etching", "surface": "bare Cu(110), then modified (added N: 6 in the cell, or 8.4 per nm²)", "kick": "It's given to the N atom, along the outward normal.", "series": "Other records change the material, its ending, the modifier, its coverage, the kicked atoms or the angle.", "method": "Born–Oppenheimer molecular dynamics in plane-wave PAW DFT, with r²SCAN in VASP, a cutoff of 400 eV and no dipole correction. It has a shifted 2×2 mesh, Gaussian smearing of 0.2 eV, whose free energy it follows, and the PAW files Cu and N.", "search": "The kicked atoms are given one common velocity, and the rest start still, at 0 K. Velocity Verlet moves them on VASP's forces, with no thermostat and a time step that keeps each move under about 0.1 Å. As bonds stretch, the electrons are solved again from spin-polarised starts, and a lower state is taken. A trial near the threshold then goes back to about where that state became the lower. The energy that it still gains is added to the outward motion of the kicked atoms and their ligands. A trial ends once the leading atom has turned back, or has come clear, with whatever it carries, by 2.5 Å more than the covalent radii's sum and at least 4 Å, or by 0.8 Å less once it's over the whole slab and pulled by under 0.2 eV/Å. One that does neither in 1.6 ps or 700 steps, or that nears the slab's next image, counts as not leaving. One that is clear counts as leaving if it has energy to spare. That is its kinetic energy along the normal, less the binding that remains and the numerical drift of the total energy, of which a hot molecule, or one with atoms that weren't kicked, is charged only its rise's share. The binding comes from the slab and the fragment calculated apart, each neutral and as it stands. Kicks are tried until one that takes it off and one that doesn't lie within 6%. That assumes that a stronger kick never does less, which can fail where the atom runs into others or can take them with it. Where that seemed likely, a weaker kick was tried too.", "limits": "This is one site and one direction, and counts only the first flight. What leaves is taken to be neutral, and the electrons stay in their lowest state that was found. Their total spin is free to change, which a real flight may be too quick for, and would then cost more. There are no vibrations, which would spread the threshold, and no spin–orbit coupling, which would lower it for a heavy open-shell atom. It isn't the ion energy at which sputtering begins, since an ion passes on only part of its energy, and that has to be turned outwards.", "check_against_measurements": "Three thresholds in r²SCAN were checked against electron-beam damage. A threshold's largest part is the energy to free an atom, which was checked by 24 elements' cohesive energies, without zero-point or spin–orbit terms. In r²SCAN those are a mean of 0.36 eV (6%) off, and the differences between elements 0.51 eV (25%), of which 94% have the right sign. The three thresholds meet the marks that were set beforehand, but those differences miss theirs, of 20%, so a comparison between elemental solids is rough. Its bonds to other elements weren't checked.", "slab": "Cu₆₄N₆, over 72 Å². The slab was cut from the bulk crystal, with 8 atomic layers. The lowest 3 are held at the bulk's places. The modified layer is the lowest, in r²SCAN+rVV10 in our DFT code, of those that learned potentials proposed after 5,119 trial structures. A plasma leaves a layer that is less ordered, and often thicker. Its lattice is r²SCAN+rVV10's, from our DFT code. Its free atoms were relaxed in r²SCAN in VASP, to a largest force of 0.04 eV/Å.", "threshold_in_r²SCAN": {"eV": 5.98, "between_eV": [5.979, 6.308], "found": "where the spare energy vanishes, by interpolation", "the_N_leaves_just_above_it_as": "N", "ratio_to_the_frozen_removal_energy": 1.09}, "the_kicked_atoms": {"about": "In r²SCAN, before the kick. Bonds are judged by distance, up to 1.25 times the covalent radii's sum, but none is counted between a compound's cations, and only one for an H on a non-metal. Bader's charges scatter by about 0.1 e between like atoms.", "kicked_mass_Da": 14.0, "depth_of_the_N_under_the_highest_atom_Å": 0.0, "bonds_to_the_rest_Å": {"N–Cu": [1.78, 1.78, 1.85, 1.87]}, "Bader_charges_e": {"the_kicked_N": -1.11, "mean_of_the_atoms_that_hold_it": {"Cu": 0.51}}}, "frozen_removal_energy": {"about": "The energy to take the kicked atoms far away with every atom frozen, theirs and the slab's, as single points on the r²SCAN structure. The slab and the free atoms are each neutral, and each the lowest that a few starting spins led to. The other methods start from r²SCAN's electronic states, and only rVV10 has long-range dispersion. Nothing relaxes, so it's more than a desorption energy.", "eV": {"r²SCAN": 5.47, "r²SCAN+rVV10": 5.58, "PBEsol": 6.25, "RPBE": 4.9}, "the_methods": "agree that it costs energy", "spread_eV": 1.35, "spread_%_of_r²SCAN's": 24.7, "moments_in_r²SCAN_μB": {"free N": 3, "the slab that is left": 0.0}}, "trials_in_r²SCAN": [{"kick_eV": 5.979, "outcome": "N comes clear, but would fall back", "after_fs": 114, "steps_calculated": 57, "highest_rise_Å": 3.62, "kinetic_energy_along_the_normal_eV": 0.16, "binding_that_remains_eV": 0.06, "spare_eV": 0.0, "gained_by_changes_of_spin_state_eV": 0.04, "drift_of_the_total_energy_%_of_the_kick": 1.6}, {"kick_eV": 6.308, "outcome": "N leaves", "after_fs": 81, "steps_calculated": 47, "highest_rise_Å": 3.56, "kinetic_energy_along_the_normal_eV": 0.57, "binding_that_remains_eV": 0.06, "spare_eV": 0.44, "gained_by_changes_of_spin_state_eV": 0.04, "drift_of_the_total_energy_%_of_the_kick": 1.1}, {"kick_eV": 7.952, "outcome": "N leaves", "after_fs": 50, "steps_calculated": 46, "highest_rise_Å": 3.48, "kinetic_energy_along_the_normal_eV": 2.4, "binding_that_remains_eV": 0.05, "spare_eV": 2.27, "gained_by_changes_of_spin_state_eV": 0.01, "drift_of_the_total_energy_%_of_the_kick": 1.0}], "the_slowest_flight_that_left": {"about": "In r²SCAN, after the kick of 6.308 eV. The rise, the kinetic energy and the pull are along the normal, for the centre of mass of the kicked atoms with any ligands that hung on them, less any that have broken away. Their moment is that within the PAW spheres, which hold only part of it.", "columns": ["fs", "rise_Å", "kinetic_energy_eV", "the_cell's_potential_energy_eV", "pull_back_eV_per_Å", "moment_μB"], "rows": [[5.92, 0.54, 5.33, 0.97, 3.29, 0.0], [12.81, 1.07, 3.36, 2.87, 3.76, 0.61], [20.25, 1.5, 1.81, 4.23, 2.82, 1.13], [32.56, 2.03, 1.06, 4.81, 0.82, 1.68], [47.75, 2.56, 0.77, 5.16, 0.4, 1.82], [64.55, 3.08, 0.63, 5.47, 0.18, 1.88], [81.39, 3.56, 0.57, 5.49, 0.1, 1.91]], "hardest_pull_eV_per_Å": 4.34, "at_a_rise_of_Å": 0.8, "as_N_comes_clear": {"angle_from_the_normal_deg": 1, "kinetic_energy_of_its_sideways_motion_eV": 0.0, "kinetic_energy_of_the_slab_eV": 0.32, "largest_move_of_an_atom_of_the_slab_Å": 0.33}}, "least_energy_of_a_particle_that_could_give_the_kick": {"about": "By the kinematics of one elastic head-on collision, from the r²SCAN threshold. They hold only for one direct hit from behind the atom, as by an electron that has crossed a thin foil, and aren't thresholds for a plasma's ions.", "an_ion_eV": {"He": 8.65, "Ne": 6.18, "Ar": 7.78, "Kr": 12.2, "Xe": 17.2}, "an_electron_keV": 36.8}, "tests_of_the_method": {"The frozen removal energy in r²SCAN on a Γ-centred 3×5 mesh": {"eV": 5.49, "difference_eV": 0.03, "difference_%": 0.5}}, "structure": {"about": "In Å, with atoms counted from 0.", "cell": [[10.07, 0.0, 0.0], [0.0, 7.121, 0.0], [0.0, 0.0, 24.0]], "symbols": ["Cu", "Cu", "Cu", "Cu", "Cu", "Cu", "Cu", "Cu", "Cu", "Cu", "Cu", "Cu", "Cu", "Cu", "Cu", "Cu", "Cu", "Cu", "Cu", "Cu", "Cu", "Cu", "Cu", "Cu", "Cu", "Cu", "Cu", "Cu", "Cu", "Cu", "Cu", "Cu", "Cu", "Cu", "Cu", "Cu", "Cu", "Cu", "Cu", "Cu", "Cu", "Cu", "Cu", "Cu", "N", "N", "Cu", "Cu", "Cu", "Cu", "Cu", "Cu", "Cu", "Cu", "Cu", "Cu", "Cu", "Cu", "Cu", "Cu", "Cu", "Cu", "Cu", "Cu", "Cu", "Cu", "N", "N", "N", "N"], "positions": [[1.259, 1.78, 2.0], [1.259, 5.34, 2.0], [3.776, 1.78, 2.0], [3.776, 5.34, 2.0], [6.294, 1.78, 2.0], [6.294, 5.34, 2.0], [8.811, 1.78, 2.0], [8.811, 5.34, 2.0], [2.518, 3.56, 3.259], [2.518, 0.0, 3.259], [5.035, 3.56, 3.259], [5.035, 0.0, 3.259], [7.552, 3.56, 3.259], [7.552, 0.0, 3.259], [0.0, 3.56, 3.259], [0.0, 0.0, 3.259], [3.776, 5.34, 4.518], [3.776, 1.78, 4.518], [6.294, 5.34, 4.518], [6.294, 1.78, 4.518], [8.811, 5.34, 4.518], [8.811, 1.78, 4.518], [1.259, 5.34, 4.518], [1.259, 1.78, 4.518], [5.039, 0.0, 5.769], [7.547, 0.0, 5.826], [-0.015, 0.0, 5.802], [2.528, 0.0, 5.794], [6.3, 1.794, 7.121], [8.784, 1.785, 7.101], [1.263, 1.774, 7.039], [3.788, 1.795, 7.072], [7.579, 3.56, 8.582], [0.014, 3.56, 8.201], [2.527, 3.56, 8.315], [5.051, 3.56, 8.391], [6.164, 5.518, 9.615], [-0.581, 3.56, 10.551], [3.778, 5.346, 9.596], [2.764, 3.56, 11.044], [-4.193, -3.56, 11.204], [-2.226, -1.802, 11.304], [1.217, -1.782, 9.706], [4.25, -1.779, 12.086], [1.1, 0.001, 9.987], [-2.412, -3.56, 10.615], [5.039, 3.56, 5.799], [7.547, 3.56, 5.885], [-0.014, 3.56, 5.773], [2.52, 3.56, 5.794], [6.3, 5.326, 7.121], [8.784, 5.336, 7.101], [1.263, 5.347, 7.039], [3.788, 5.325, 7.072], [7.581, 7.121, 8.386], [-0.026, 7.121, 8.277], [2.512, 7.121, 8.309], [4.99, 7.121, 8.261], [6.164, 8.723, 9.615], [-0.571, 7.121, 10.801], [3.778, 8.895, 9.596], [2.71, 7.12, 11.01], [-4.013, 0.0, 11.625], [-2.226, 1.802, 11.304], [1.217, 1.782, 9.706], [4.25, 1.779, 12.086], [1.192, 3.561, 10.017], [4.259, 3.56, 12.14], [-2.153, 0.0, 11.729], [4.232, 0.0, 12.073]], "held_atoms": [0, 1, 2, 3, 4, 5, 6, 7, 8, 9, 10, 11, 12, 13, 14, 15, 16, 17, 18, 19, 20, 21, 22, 23], "kicked_atoms": [67], "direction_of_the_kick": [0, 0, 1], "moves_of_over_0.2_Å_by_the_end_of_the_trial_at_6.308_eV": {"Cu 39": [0.2, 0.0, 0.06], "Cu 40": [-0.26, 0.0, -0.07], "Cu 43": [0.01, -0.26, 0.21], "Cu 65": [0.01, 0.26, 0.2], "N 66": [0.06, 0.0, 0.26], "N 67": [-0.03, 0.0, 3.56]}}, "run_times": ["r²SCAN relaxation in VASP (70 atoms): 1,686 s on 32 vCPUs (AMD EPYC).", "single point in VASP (r²SCAN), 7 runs (69 to 70 atoms): 246 to 1,345 s each on 32 vCPUs (AMD EPYC, Intel Xeon).", "single points of a free atom or molecule in VASP, in several spin states (r²SCAN) (1 atoms): 18 s on 16 vCPUs (AMD EPYC).", "a leg of a r²SCAN trajectory in VASP, 9 runs (70 atoms): 1,501 to 5,892 s each on 32 vCPUs (AMD EPYC).", "single points in VASP (r²SCAN, r²SCAN+rVV10, PBEsol, RPBE), 2 runs (69 to 70 atoms): 378 to 651 s each on 32 vCPUs (AMD EPYC, Intel Xeon).", "single points of a free atom or molecule in VASP, in several spin states (r²SCAN, r²SCAN+rVV10, PBEsol, RPBE) (1 atoms): 28 s on 16 vCPUs (AMD EPYC).", "r²SCAN single point in VASP, with Bader's charges by critic2 (70 atoms): 347 s on 32 vCPUs (AMD EPYC)."]}